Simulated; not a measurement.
{"formula": "C7H3NO6U", "space_group": "P2_12_12_1", "property": "refractive index and optical absorption", "method": {"name": "r²SCAN+rVV10 by independent particles, moved to HSE06's gap, without excitons, local fields, phonons or spin–orbit coupling", "program": "dft", "known_error": "In our tests on 54 crystals with direct gaps over 1.2 eV, it missed the refractive index measured below the gap by 3% on average, while Abbe numbers were about a quarter too high, and absorption near the edge was often only half the measured."}, "notes": ["The onsets share the error of HSE06's gap.", "Coordinates of k are in the reciprocal axes of the conventional cell.", "The remaining notes are on the crystal's structure and ground state.", "Where empty 5f levels set the gap, that in r²SCAN+rVV10 can be far narrower than a hybrid functional's, and we haven't tested it against measurement.", "With spin–orbit coupling a gap in r²SCAN+rVV10 is usually too narrow, so it needn't be nearer the real one than the gap without."], "caution": "Some of these results are doubtful; see the notes after them.", "values": {"refractive_index_at_long_wavelengths": 1.75, "electronic_permittivity": 3.06, "refractive_index_at_589_nm": 1.78, "refractive_index_at_589_nm_by_polarisation": {"along a": 1.68, "along b": 1.81, "along c": 1.86}, "birefringence_at_long_wavelengths": 0.164, "birefringence_at_589_nm": 0.187, "abbe_number": 30, "onset_of_direct_absorption_at_1_per_μm_eV": 4.75, "onset_above_band_gap_eV": 0.06, "onset_of_direct_absorption_at_10_per_μm_eV": 5.23, "direct_absorption_at_589_nm_per_μm": 0, "efficiency_of_an_ideal_solar_cell_0.5_μm_thick_by_direct_absorption_percent": 0.0}, "structure": {"cell": {"a": 5.395, "b": 8.446, "c": 19.752}, "sites": [["U", "4a", 0.0448, 0.2365, 0.3735], ["C", "4a", 0.0002, 0.3026, 0.9347], ["C", "4a", 0.0166, 0.7116, 0.6238], ["C", "4a", 0.0917, 0.2672, 0.8169], ["C", "4a", 0.1257, 0.4459, 0.9318], ["C", "4a", 0.1508, 0.5596, 0.9895], ["C", "4a", 0.1701, 0.5106, 0.2585], ["C", "4a", 0.2127, 0.4122, 0.8186], ["O", "4a", 0.0528, 0.5277, 0.0457], ["O", "4a", 0.0778, 0.3756, 0.2676], ["O", "4a", 0.1765, 0.5814, 0.2026], ["O", "4a", 0.1818, 0.8675, 0.8513], ["O", "4a", 0.2289, 0.3164, 0.4766], ["O", "4a", 0.2235, 0.8496, 0.1081], ["N", "4a", 0.2296, 0.4987, 0.8749], ["H", "4a", 0.0831, 0.7659, 0.518], ["H", "4a", 0.0843, 0.2016, 0.7699], ["H", "4a", 0.1126, 0.5993, 0.6234]], "relaxed_in": "r²SCAN+rVV10", "starting_structure": "a measured one from the Crystallography Open Database"}, "ground_state": {"method": "r²SCAN+rVV10", "program": "dft", "energy_above_hull_meV_per_atom": 175, "magnetic_order": "none"}, "notes_on_the_results": {"notes": ["Every transition is moved up by 1.77 eV, which makes the least direct gap 4.69 eV, as in HSE06. That is also its band gap.", "The transition across r²SCAN+rVV10's least direct gap, at the zone-boundary point k = (0.5, 0, 0.5), is weak: its Kane energy 2|p|²/m is 0.01 eV, as a mean over polarisations (0.00 along a, 0.04 along b and 0.00 along c). Several states lie at each end, and the Kane energy is summed over those at one end. The first transition at that point whose mean Kane energy is 1 eV or more lies 1.47 eV higher.", "Some polarisation reaches 1 per μm at 4.70 eV, and at 4.84 eV all of them do, a spread of 0.15 eV. By axis, it is first reached at 4.84 eV along a, 4.70 eV along b and 4.76 eV along c.", "Up to 12 eV, the mean ε₂, smoothed by 0.1 eV, has peaks of 5.4 at 6.3 eV, 0.88 at 8.1 eV, 3.2 at 9.3 eV and 1.5 at 10.5 eV.", "Local fields, which are strong in a molecule or a molecular ion, would lower the index most along its bonds, and can halve the birefringence, though they hardly changed a carbonate's. With an empty 5f shell, the real absorption can begin far under HSE06's gap. UO₃'s begins about 1 eV under it (Wei et al., Chem. Sci. 16, 6744, 2025), and uranyl salts absorb from 2.5 eV (Skrodzki et al., Sci. Rep. 8, 11629, 2018), though our HSE06 gives UO₂F₂ a gap of 5.0 eV. If p, d or f levels of uranium form a band edge, spin–orbit coupling mixes them, which can brighten a weak or forbidden transition, though not one that parity forbids, and can shrink the spread between polarisations. r²SCAN+rVV10 misplaces the f levels of uranium, so the transitions from or to them are unreliable.", "Spin–orbit coupling, which is left out, narrows the least direct gap by 0.24 eV, and may move the onsets by as much.", "A uranyl group also absorbs light from about 2.5 eV (Skrodzki et al., 2018, Sci. Rep. 8, 11629), by an excitation within the group, which a band gap leaves out.", "The remaining notes are on the crystal's structure and ground state.", "The ground state's band edges weren't searched for again with spin–orbit coupling, so its gap with that may be too wide."]}, "run_times": {"this_property": ["HSE06 single point with band energies (72 atoms, 12 k-points, bands at 7 k-points): 9.4 min on 32 vCPUs (AMD EPYC).", "r²SCAN+rVV10 single point with independent-particle optics (72 atoms, 24 k-points, 12-point k-mesh for the optics, 419 bands, k·p interpolation between the k-points): 95 s on 16 vCPUs (AMD EPYC).", "r²SCAN+rVV10 single point with independent-particle optics (72 atoms, 24 k-points, 1 k-point for the optics, 156 empty bands): 83 s on 16 vCPUs (AMD EPYC).", "Together these used 5.8 vCPU-hours."]}}